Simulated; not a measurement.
{"formula": "Sr3Nb2O8", "space_group": "R-3m", "property": "refractive index and optical absorption", "method": {"name": "r²SCAN by independent particles, moved to HSE06's gap, without excitons, local fields, phonons or spin–orbit coupling", "program": "dft", "known_error": "In our tests on 54 crystals with direct gaps over 1.2 eV, it missed the refractive index measured below the gap by 3% on average, while Abbe numbers were about a quarter too high, and absorption near the edge was often only half the measured."}, "notes": ["The onsets share the error of HSE06's gap. In our tests on 35 oxides of early transition metals to which it gave over 4 eV, HSE06's gap was always wider than the measured one, mostly an edge of absorption, by 1.0 eV on average.", "The remaining notes are on the crystal's structure and ground state.", "In a wide-gap oxide of Ti, V, Nb, Ta, Mo or W, the gap in r²SCAN is typically 0 to 15% below the measured edge of absorption, by our tests."], "values": {"refractive_index_at_long_wavelengths": 1.9, "electronic_permittivity": 3.59, "refractive_index_at_589_nm": 1.93, "refractive_index_at_589_nm_by_polarisation": {"across c": 1.92, "along c": 1.95}, "birefringence_at_long_wavelengths": 0.025, "birefringence_at_589_nm": 0.025, "abbe_number": 40, "onset_of_direct_absorption_at_1_per_μm_eV": 6.18, "onset_above_band_gap_eV": 0.35, "onset_of_direct_absorption_at_10_per_μm_eV": 6.55, "direct_absorption_at_589_nm_per_μm": 0, "efficiency_of_an_ideal_solar_cell_0.5_μm_thick_by_direct_absorption_percent": 0.0}, "structure": {"cell": {"a": 5.927, "c": 20.098}, "sites": [["Sr", "3a", 0, 0, 0], ["Sr", "6c", 0, 0, 0.1945], ["Nb", "6c", 0, 0, 0.404], ["O", "6c", 0, 0, 0.3131], ["O", "18h", 0.1629, 0.8371, 0.1008]], "relaxed_in": "r²SCAN", "starting_structure": "a calculated one from the Alexandria database"}, "ground_state": {"method": "r²SCAN", "program": "dft", "energy_above_hull_meV_per_atom": 62, "magnetic_order": "none"}, "notes_on_the_results": {"notes": ["Every transition is moved up by 0.85 eV, which makes the least direct gap 5.86 eV, as in HSE06. The band gap in HSE06 is 5.82 eV, and without phonons nothing is absorbed between the two.", "The transition across r²SCAN's least direct gap, at Γ, is forbidden or nearly so: its Kane energy 2|p|²/m is under 0.01 eV. The first transition at that point whose mean Kane energy is 1 eV or more lies 0.28 eV higher.", "Direct absorption that is under 1 per μm, but can still matter in a thick piece, begins at the least direct gap of 5.86 eV.", "Some polarisation reaches 1 per μm at 6.15 eV, and at 6.35 eV all of them do, a spread of 0.20 eV. By axis, it is first reached at 6.15 eV across c and 6.35 eV along c.", "Up to 13 eV, the mean ε₂, smoothed, has peaks of 6.3 at 7.0 eV and 6.3 at 9.7 eV."]}, "run_times": {"this_property": ["HSE06 single point with band energies (13 atoms, 25 k-points, bands at 2 k-points): 11 s on 16 vCPUs (AMD EPYC).", "r²SCAN single point with independent-particle optics, 2 runs (13 atoms, 108 k-points): 11 s (1 k-point for the optics, 52 empty bands) and 3.0 min (68 empty bands) on 4 vCPUs (AMD EPYC).", "Together these used 16 vCPU-minutes."]}}